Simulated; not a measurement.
{"formula": "Mg30AlTiO32", "space_group": "P4/mmm", "property": "relaxed structure and formation energy", "method": {"name": "r²SCAN+U (U = 1.4 eV on Ti)", "program": "dft", "known_error": "On oxides and halides with a U in our tests, it missed measured formation enthalpies by 0.03 eV per atom and volumes by 1% on average. Its competing phases and elements may have used any of our builds. Put on one zero, their energies agreed within 0.13 meV per atom in nine of ten, but about one magnetic run in fifty ended in another state."}, "notes": ["A learned potential took the relaxation's first steps, and DFT finished it. No distortion of lower symmetry was looked for, except any that an order of spins or orbitals brings, so the crystal may be unstable against one.", "The hull is built from a list of measured and predicted phases of these elements, in the same method. Most of those were relaxed by a learned potential and then loosely by DFT, which in a few left the potential's cell as it was.", "The energies of the metals with a U, and of O₂, F₂ and Cl₂, each have a shift that is fitted to measured formation enthalpies.", "A label such as Mg1 counts that element's sites, in the structure's order.", "The formation energy is relative to hcp Mg, fcc Al, Ti's fitted energy and O₂'s fitted energy.", "Our list of phases has no other structure of this formula, so none was compared.", "The relaxed crystal is itself among the listed phases, one from the Materials Project.", "In our tests on oxides, the gap in r²SCAN with a U missed measured ones by 0.5 eV on average, and was about as often too wide as too narrow.", "r²SCAN+U can choose the wrong magnetic order, or give one to a crystal that really has none."], "caution": "Some of these results are doubtful; see the notes after them.", "values": {"formation_energy_eV_per_atom": -2.986, "energy_above_hull_meV_per_atom": 47, "band_gap_eV": 0.28, "density_g_per_cm3": 3.66, "volume_Å3_per_atom": 9.33, "magnetic_order": "ferromagnetic", "kind_of_order_is_decided_in_this_method": false, "net_moment_μB_per_formula_unit": 3.0, "dimensions_of_bonding": 3, "is_polar": false, "nearest_neighbours_Å": {"Al–O": 1.87, "Mg–O": 1.98, "Ti–O": 2.23}, "neighbours": {"Mg1, Mg2, Mg4, Mg5, Mg6, Mg7 and Mg8": "6 O at 2.06 to 2.21 Å [MgO₆ octahedron, angles 80 to 100°]", "Mg3": "6 O (2 at 1.98, 2 at 2.12 and 2 at 2.15 Å) [MgO₆ octahedron]", "Al": "6 O (2 at 1.87 and 4 at 2.00 Å) [AlO₆ octahedron]", "Ti": "6 O (4 at 2.23 and 2 at 2.33 Å) [TiO₆ octahedron]", "O1, O3, O4, O5 and O8": "6 Mg at 2.06 to 2.15 Å", "O2": "1 Al at 1.87 Å, 4 Mg at 2.12 Å and 1 Ti at 2.33 Å", "O6": "1 Al at 2.00 Å and 5 Mg (2 at 2.11, 2 at 2.13 and 1 at 2.21 Å)", "O7": "5 Mg (1 at 1.98, 2 at 2.08 and 2 at 2.11 Å) and 1 Ti at 2.23 Å"}, "shortest_distances_of_other_pairs_Å": {"Mg–Mg": 2.96, "Mg–Ti": 2.96, "Mg–Al": 2.98}, "lowest_mixture_of_other_formulas": [{"formula": "MgO", "space_group": "Fm-3m", "share_of_atoms": 0.917, "formation_energy_eV_per_atom": -3.047, "structure_is_from": "the Materials Project"}, {"formula": "MgAl2O4", "space_group": "Fd-3m", "share_of_atoms": 0.055, "formation_energy_eV_per_atom": -3.339, "structure_is_from": "the Materials Project"}, {"formula": "MgTi2O4", "space_group": "P4_1", "share_of_atoms": 0.018, "formation_energy_eV_per_atom": -3.13, "structure_is_from": "the Materials Project"}, {"formula": "Ti", "share_of_atoms": 0.01}], "energy_above_that_mixture_meV_per_atom": 47}, "structure": {"cell": {"a": 8.427, "c": 8.408}, "sites": [["Mg", "1a", 0, 0, 0], ["Mg", "1b", 0, 0, 0.5], ["Mg", "2e", 0, 0.5, 0.5], ["Mg", "2f", 0, 0.5, 0], ["Mg", "4j", 0.2498, 0.2498, 0], ["Mg", "4k", 0.2507, 0.2507, 0.5], ["Mg", "8s", 0.25, 0, 0.251], ["Mg", "8t", 0.25, 0.5, 0.2527], ["Al", "1c", 0.5, 0.5, 0], ["Ti", "1d", 0.5, 0.5, 0.5], ["O", "2g", 0, 0, 0.2481], ["O", "2h", 0.5, 0.5, 0.2223], ["O", "4i", 0, 0.5, 0.2447], ["O", "4l", 0.2516, 0, 0], ["O", "4m", 0.248, 0, 0.5], ["O", "4n", 0.2622, 0.5, 0], ["O", "4o", 0.2348, 0.5, 0.5], ["O", "8r", 0.2503, 0.2503, 0.2491]], "relaxed_in": "r²SCAN+U (U = 1.4 eV on Ti)", "before_relaxation": {"source": "a calculated one from the Materials Project", "space_group": "P4/mmm", "cell": {"a": 8.53, "c": 8.523}, "sites": [["Mg", "1a", 0, 0, 0], ["Mg", "1b", 0, 0, 0.5], ["Mg", "2e", 0, 0.5, 0.5], ["Mg", "2f", 0, 0.5, 0], ["Mg", "4j", 0.2496, 0.2496, 0], ["Mg", "4k", 0.2495, 0.2495, 0.5], ["Mg", "8s", 0.2499, 0, 0.2505], ["Mg", "8t", 0.2498, 0.5, 0.2515], ["Al", "1c", 0.5, 0.5, 0], ["Ti", "1d", 0.5, 0.5, 0.5], ["O", "2g", 0, 0, 0.2486], ["O", "2h", 0.5, 0.5, 0.2241], ["O", "4i", 0, 0.5, 0.2457], ["O", "4l", 0.2518, 0, 0], ["O", "4m", 0.249, 0, 0.5], ["O", "4n", 0.2629, 0.5, 0], ["O", "4o", 0.2404, 0.5, 0.5], ["O", "8r", 0.2503, 0.2503, 0.2494]]}}, "notes_on_the_results": {"notes": ["Through its 6 O, each Mg shares edges with 10 to 12 Mg, 0 to 1 Al and 0 to 1 Ti, and corners with 4 to 6 Mg (Mg–O–Mg 166 to 180°), 0 to 2 Al and 0 to 2 Ti. Through its 6 O, Al shares edges with 12 Mg, and corners with 4 Mg and 2 Ti. Through its 6 O, Ti shares edges with 12 Mg, and corners with 4 Mg and 2 Al.", "The lowest calculated mixture of competing phases rests on the fitted energy of Ti, with which that metal's compounds are usually off by 0.1 eV for each of its atoms, and seldom by over 0.3. Alloys and other metal-rich compounds of Ti are left out in r²SCAN+U, and one of them might lower the mixture.", "The magnetic order is undecided, since the lowest states are too close to rank with confidence. The spins lie 8.4 Å or more apart and hardly couple, so they would be paramagnetic at all but the lowest temperatures.", "The gap depends on the order: in r²SCAN+U and on the same k-points, another state, with opposed spins and no net moment, has a gap that is 0.06 eV wider.", "Occupations of the d shells' natural orbitals, out of 1 for each spin, with U = 1.4 eV on Ti: Ti, majority 0.95, 0.94 × 2, 0.11, 0.09 and minority 0.10, 0.08, 0.04 × 3.", "The electrons with a U may settle in several states, and this is the lowest that a search found in this cell.", "Whether the band gap is direct is left open, since the calculated cell is nearly 32 copies of a smaller one, whose bands it folds together."]}, "run_times": {"relaxation_and_ground_state": ["The learned potential PET-MAD, first guess at the structure, which DFT may not use (64 atoms): 10 s on 4 vCPUs (AMD EPYC).", "r²SCAN+U single point, 9 runs (spin-polarised): from 25 s (64 atoms, 3×3×3 k-mesh, light settings) to 5.7 min (64 atoms, 5×5×5 k-mesh) on 4 vCPUs (Intel Xeon), summing to 18 min.", "r²SCAN+U single point, 4 runs (spin-polarised): from 16 s (64 atoms, 3×3×3 k-mesh) to 2.0 min (128 atoms, 54 k-points) on 16 vCPUs, summing to 3.4 min.", "r²SCAN+U single point, 2 runs (128 atoms, 16 k-points, spin-polarised, light settings): 5 s each on one H100 GPU.", "r²SCAN+U search for the lowest filling of the orbitals, 2 runs (64 atoms, 4 k-points, spin-polarised, light settings): 22 to 45 s each on 4 vCPUs.", "r²SCAN+U relaxation (64 atoms, 5×5×5 k-mesh, spin-polarised, 7 steps): 92 s on 16 vCPUs (AMD EPYC).", "r²SCAN+U single point (64 atoms, 3×3×3 k-mesh, light settings): 78 s on 4 vCPUs (Intel Xeon Platinum 8259CL).", "r²SCAN+U single point with band energies, 2 runs (64 atoms, 108 k-points, spin-polarised): 73 s (bands at 17 k-points) and 88 s (bands at 46 k-points) on 16 vCPUs (Intel Xeon).", "Together these used 3.4 vCPU-hours and 10 s of an H100."]}}